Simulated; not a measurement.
{"formula": "ZnIn2SnAs4", "space_group": "I-42m", "property": "Seebeck coefficient against doping and temperature", "of": {"carriers": "holes"}, "method": {"name": "Boltzmann equation at a constant relaxation time, on r²SCAN's bands with spin–orbit coupling and without rVV10", "program": "The DFT code and BoltzTraP2 26.3.1", "known_error": "In our tests on six undoped semimetals at 300 K, it had the wrong sign in four, and missed the measured coefficients by 9 to 177 μV/K. In later tests with the DFT code on ScAs and WSi₂, whose bands overlap by over 1 eV, it had the right signs, and missed their small coefficients by up to 7 μV/K. In our tests on 18 doped crystals with gaps under 1 eV in r²SCAN, it missed 76 measured coefficients by 24 μV/K in the median, and nine in ten by under 100."}, "notes": ["BoltzTraP2 interpolated the bands from 130 k-points that symmetry leaves distinct, and misses further points near the edges by about 1 meV.", "The undoped values hang on the gap, and the coefficient above all on the assumption that electrons and holes have the same relaxation time. At 300 K they hold only for a perfect crystal, since a real one's defects can outnumber so few carriers.", "Each mass is that of one parabolic band with as many holes and the same conductivity or Seebeck coefficient. Those are of the holes alone, and count the undoped crystal's own among them.", "The values without an axis are for grains of all orientations side by side.", "While one sign of carrier conducts, the coefficient depends on how the relaxation time changes with energy, and not on its length. The second set of values has scattering in proportion to the density of states, which in doped crystals missed measurements by more, nearly always falling short, and sometimes had the wrong sign.", "Doping only moves the Fermi level in the static crystal's bands, which is crude at 10²¹ per cm³. Phonon drag and polarons are left out, and whether the crystal can be so doped or so heated isn't calculated.", "The remaining notes are on the crystal's structure and ground state.", "The ground state's two gaps alone don't show whether spin–orbit coupling has inverted the bands.", "With spin–orbit coupling a gap in r²SCAN+rVV10 is usually too narrow, unless the bands are inverted, so it needn't be nearer the real one than the gap without."], "caution": "Some of these results are doubtful; see the notes after them.", "structure": {"cell": {"a": 5.955, "c": 11.964}, "sites": [["Zn", "2a", 0, 0, 0], ["In", "4d", 0, 0.5, 0.25], ["Sn", "2b", 0, 0, 0.5], ["As", "8i", 0.2389, 0.2389, 0.1193]], "relaxed_in": "r²SCAN+rVV10", "starting_structure": "a calculated one from the Materials Project"}, "values": {"net_doping_per_cm3": [1e+18, 1e+19, 1e+20, 1e+21], "seebeck_coefficient_microvolt_per_K": {"300 K": [379, 248, 103, 40], "600 K": [-43, 302, 186, 76], "900 K": [-67, 161, 242, 106]}, "seebeck_coefficient_with_scattering_by_density_of_states_microvolt_per_K": {"300 K": [-325, 90, 53, 22], "600 K": [-114, -221, 31, 39], "900 K": [-63, -123, -131, 51]}, "seebeck_coefficient_by_axis_microvolt_per_K": {"a": {"300 K": [376, 247, 103, 41], "600 K": [-47, 300, 185, 77], "900 K": [-69, 158, 242, 107]}, "c": {"300 K": [385, 248, 103, 38], "600 K": [-35, 306, 186, 73], "900 K": [-63, 170, 242, 104]}}, "conductivity_over_relaxation_time_1e18_per_ohm_m_s": {"300 K": [0.066, 0.6, 5.6, 51], "600 K": [0.35, 0.62, 5.5, 50], "900 K": [1.1, 0.97, 5.4, 50]}, "conductivity_over_relaxation_time_by_axis_1e18_per_ohm_m_s": {"a": {"300 K": [0.067, 0.61, 5.7, 51], "600 K": [0.37, 0.63, 5.5, 51], "900 K": [1.1, 0.99, 5.4, 51]}, "c": {"300 K": [0.064, 0.59, 5.5, 49], "600 K": [0.33, 0.6, 5.4, 49], "900 K": [1.0, 0.92, 5.2, 48]}}, "undoped_seebeck_coefficient_microvolt_per_K": {"300 K": -193, "600 K": -113, "900 K": -86}, "undoped_seebeck_coefficient_with_scattering_by_density_of_states_microvolt_per_K": {"300 K": -178, "600 K": -79, "900 K": -55}, "undoped_seebeck_coefficient_by_axis_microvolt_per_K": {"a": {"300 K": -194, "600 K": -114, "900 K": -87}, "c": {"300 K": -190, "600 K": -110, "900 K": -83}}, "undoped_conductivity_over_relaxation_time_1e18_per_ohm_m_s": {"300 K": 0.063, "600 K": 0.48, "900 K": 1.2}, "undoped_conductivity_over_relaxation_time_by_axis_1e18_per_ohm_m_s": {"a": {"300 K": 0.066, "600 K": 0.5, "900 K": 1.2}, "c": {"300 K": 0.058, "600 K": 0.44, "900 K": 1.1}}, "undoped_carriers_of_each_sign_per_cm3": {"300 K": 5.2e+16, "600 K": 6.6e+17, "900 K": 2.4e+18}, "fermi_level_below_the_valence_band_top_eV": {"300 K": [-0.05, 0.01, 0.12, 0.38], "600 K": [-0.16, -0.06, 0.09, 0.37], "900 K": [-0.25, -0.15, 0.04, 0.35]}, "conductivity_mass_in_electron_masses": {"300 K": [0.45, 0.47, 0.5, 0.56], "600 K": [0.5, 0.5, 0.52, 0.56], "900 K": [0.52, 0.52, 0.53, 0.57]}, "seebeck_mass_in_electron_masses": {"300 K": [0.63, 0.67, 0.8, 1.3], "600 K": [0.81, 0.82, 0.91, 1.3], "900 K": [0.96, 0.97, 1.0, 1.3]}, "highest_power_factor_over_relaxation_time_1e10_W_per_m_K2_s": {"300 K": 8.2, "600 K": 29, "900 K": 56}, "doping_at_that_power_factor_per_cm3": {"300 K": 9e+20, "600 K": 9e+20, "900 K": 1e+21}, "seebeck_coefficient_at_that_power_factor_microvolt_per_K": {"300 K": 43, "600 K": 80, "900 K": 106}, "with_a_coefficient_of_at_least_100_microvolt_per_K": {"highest_power_factor_over_relaxation_time_1e10_W_per_m_K2_s": {"300 K": 6.0, "600 K": 28}, "doping_at_that_power_factor_per_cm3": {"300 K": 1e+20, "600 K": 5e+20}, "seebeck_coefficient_at_that_power_factor_microvolt_per_K": {"300 K": 101, "600 K": 101}}, "gap_of_these_bands_eV": 0.13}, "ground_state": {"method": "r²SCAN+rVV10", "program": "dft", "energy_above_hull_meV_per_atom": 6, "magnetic_order": "none"}, "notes_on_the_results": {"notes": ["The undoped crystal's own electrons and holes change the coefficient by 10 μV/K or more up to 10¹⁸ per cm³ at 300 K, up to 10¹⁹ at 600 K and up to 10¹⁹ at 900 K, and the second set's often at heavier doping and lower temperature too. Those values, of which some even have their sign reversed, hang on the gap, and on giving electrons and holes the same relaxation time. r²SCAN usually makes a gap too narrow. HSE06 gives these bands a gap of 0.49 eV.", "The bands have a gap of 0.13 eV, against a gap of 0.23 eV without spin–orbit coupling. A narrow gap or an overlap can change much with the method, and these results with it.", "Within 0.3 eV of their top, the valence bands have maxima at Γ (one valley) and at Γ (one valley, 0.03 eV lower).", "The highest power factor is sought among the dopings of 10¹⁷ to 10²¹ per cm³ that give the coefficient the carriers' own sign, and leave the Fermi level within 0.5 eV of the gap. At 900 K it is still rising at one of those limits. At 300 and 600 K its coefficient is under 100 μV/K in size, so the carriers' own conduction of heat would leave a poor thermoelectric.", "The remaining notes are on the crystal's structure and ground state.", "In r²SCAN+rVV10, a gap as narrow as this crystal's is often half the real one, or less."]}, "run_times": {"this_property": ["r²SCAN single point, 2 runs (8 atoms): 8 s (75 k-points) and 13 s (200 k-points) on 4 vCPUs (AMD EPYC).", "r²SCAN single point with band energies, 3 runs (8 atoms, 147 k-points): from 9 s (bands at 3 k-points) to 20 s (bands at 70 k-points) on 4 vCPUs (AMD EPYC), summing to 42 s.", "r²SCAN+SOC single point with band energies, 4 runs (8 atoms, 5×5×5 k-mesh): from 18 s (bands at 27 k-points) to 27 s (bands at 57 k-points) on 16 vCPUs (AMD EPYC), summing to 90 s.", "BoltzTraP2, band interpolation and Boltzmann transport (8 atoms, 8 bands, 130 irreducible k-points): 7 s on 4 vCPUs (Intel Xeon).", "BoltzTraP2, band interpolation and search for valleys (8 atoms, 8 bands, 130 irreducible k-points): 10 s on 4 vCPUs (Intel Xeon).", "Together these used 29 vCPU-minutes."]}}